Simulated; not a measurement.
{"what": "Modifying a surface, as before an etch: added S, on bare Cu(110)", "coverage": "1 S atom in the cell, which is 1.4 per nm², or 1/8 for each (1×1) cell of the unreconstructed face", "series": "The coverage changes, through 1, 2, 4, 6, 8 and 12 in the cell.", "method": "Plane-wave PAW DFT in our DFT code, with a smooth cutoff centred on 570 eV, a Γ-centred 3×5 mesh, a dipole correction, and Gaussian smearing of 0.2 eV, extrapolated to zero. Slabs and gases were relaxed in r²SCAN+rVV10. RPBE and rev-vdW-DF2 are single points on the r²SCAN+rVV10 structures and lattice, and of those only rev-vdW-DF2 has dispersion. The cell keeps the untreated lattice, so a modified layer can be strained. Energies have no zero-point, thermal or spin–orbit terms, and none is a barrier. Each slab's energy had a search for lower electronic states, spin-polarised ones included. Each gas is the lowest of a few shapes, in each functional's own lowest spin, which needn't be the measured ground state.", "starting_surface": "Cu₆₄, over 71.7 Å². The slab was cut from the bulk crystal, with 8 atomic layers. The lowest 3 are held at the bulk's places.", "search": "Basin hopping with short anneals, on the learned potentials PET-MAD-XS and PET-MAD-S (1.6), which have no spin, tried 5,479 structures, with the added atoms on the surface, in its bonds and beneath it. The lowest structures with other added elements were also tried here, first on a learned potential. The surface's own atoms could move, but none was added or lost. A structure didn't count if a molecule had come off, if two like added atoms had bonded, if one lay among the held atoms, or if it stood over 6 Å above the starting top. DFT calculated 3 of them and relaxed 2, with PET-MAD-S choosing the optimiser's steps. DFT ranked them without spin, apart from the few that had a search for lower states. The lowest in this cell needn't be the real surface's form, nor one that it can reach.", "known_errors": "This kind's check against measurements passed for structures, and missed for energies and levels. In r²SCAN+rVV10, 25 bond lengths of adatoms on metals, Si and Ge were off by a mean 1.3% (0.03 Å), and the commonest site was right in all 30 layers, though for I on Ni(100) the lowest structure was a rebuilt one, and not the measured overlayer. It overbound H, O, Cl and I on metals by a mean 12% of the bond to the free atom (0.41 eV in 14 cases, against a mark of 8%), and by 28% in the four with a halogen. On those 14, rev-vdW-DF2 erred by 12% and RPBE by 5%. They take the lowest calculated coverage, which can be below the measured one. In r²SCAN+rVV10, eight changes of a work function, ionisation energy or electron affinity were off by a mean 38% (0.51 eV, against a mark of 25%), and 11 of 12 measured signs were right. The largest error was 87% (2.6 eV), for O on diamond, where the search found a rebuilt layer that the real surface needn't have. Against nine measured enthalpies of reactions among main-group gases, the bare electronic energies were off by a mean 2% (0.16 eV) in r²SCAN+rVV10, 8% in RPBE, 5% in rev-vdW-DF2 and 2% in HSE06. Against four of tungsten's fluorides, which also lack spin–orbit coupling, r²SCAN+rVV10 overbound by a mean 7% (0.9 eV). Removal energies haven't been checked against measurements, and aren't etch rates. They can jump by several eV between coverages, with how well the hole heals. Of about 1,600 whose remaining atoms another calculation also reached, a fifth were over 10% lower with the rest in its lowest known form. RPBE's removal energies can be far below the others'. In one test each on Si, TiN and HfO₂, relaxing the slabs in RPBE at its own volume raised them by 1, 5 and 19% (up to 0.65 eV), which closed under a fifth of that difference. A second search, twice as hard and from another seed, ended over 0.05 eV a cell above or below the first in 3 of 78 plain overlayers, and in 33 of 76 rebuilt layers. Those 33 differed by a median 3% of the mean reaction energy (0.04 eV), and four by over 10%. On the same structures and one k-point, VASP differed from our DFT code by a mean 0.7% in both 173 reaction energies (0.01 eV) and 100 removal energies (0.03 eV).", "lowest_structure_in_r²SCAN+rVV10": "The added atoms lie on the surface, and break none of its back bonds.", "reaction_energies_eV (negative is downhill)": [{"reaction": "1/2 S₂(g) → S(surface)", "mean_from_the_starting_surface": {"r²SCAN+rVV10": -2.78, "RPBE": -1.96, "rev-vdW-DF2": -2.45}, "methods_on_its_sign": "they agree"}, {"reaction": "S(g) → S(surface)", "mean_from_the_starting_surface": {"r²SCAN+rVV10": -5.2, "RPBE": -4.3, "rev-vdW-DF2": -4.91}, "methods_on_its_sign": "they agree"}, {"reaction": "H₂S(g) → S(surface) + H₂(g)", "mean_from_the_starting_surface": {"r²SCAN+rVV10": -1.96, "RPBE": -1.2, "rev-vdW-DF2": -1.68}, "methods_on_its_sign": "they agree"}], "taking_off_an_atom": {"about": "The energy to take one atom of the surface into the gas, alone or with ligands from within 5 Å. PET-MAD-S ranked up to 12 unlike atoms that have enough within that reach, mostly with only their own and the nearest others, and DFT relaxed what the easiest of those left behind. That had no further search, so each value is an upper bound on its reaction's energy in this cell. A lone atom was taken from a modified site. Bonds and moves are net changes, since a like atom can drop into the hole. Only these products were tried.", "from_this_surface": [{"leaves_as": "Cu(g)", "its_unpaired_electrons_in_r²SCAN+rVV10": 1, "energy_eV": {"r²SCAN+rVV10": 4.52, "RPBE": 3.25, "rev-vdW-DF2": 3.9}, "methods_on_the_sign": "they agree", "bonds_cut": {"Cu–Cu": 7, "Cu–S": 1}, "atoms_tried": 2, "largest_move_of_the_rest_Å": 0.26}], "from_the_starting_surface": [{"leaves_as": "Cu(g)", "its_unpaired_electrons_in_r²SCAN+rVV10": 1, "energy_eV": {"r²SCAN+rVV10": 4.51, "RPBE": 3.31, "rev-vdW-DF2": 3.91}, "methods_on_the_sign": "they agree", "bonds_cut": {"Cu–Cu": 7}, "atoms_tried": 3, "largest_move_of_the_rest_Å": 0.06}]}, "the_modified_layer": {"about": "All in r²SCAN+rVV10, as means over each group. For the surface's own atoms, two numbers are the values before and after the modification. Bonds are judged by distance. A back bond joins two of the starting surface's atoms, other than H and terminal groups, and counts as broken once it's 25% longer or another atom has gone into it. ICOHP (more negative for a stronger covalent bond, and not a bond energy) and the bond order ICOBI come from our DFT code's own, still provisional projection, and compare only between bonds of the same elements. Bader's charges are left out where their basins are in doubt. Löwdin's depend on the projection, and show only trends.", "added_atoms": [{"atoms": "1 S, bonded to 5 Cu", "height_over_those_Å": 1.3, "Bader_charge_e": -0.76, "Löwdin_charge_e": -0.78, "S–Cu": {"length_Å": 2.362, "ICOHP_eV": -1.51, "ICOBI": 0.22}}], "lowest_and_highest_added_atom_over_the_starting_top_Å": [1.09, 1.09], "mean_distance_to_the_nearest_like_added_atom_Å": {"S": 7.12}, "the_surface's_atoms": [{"atoms": "5 Cu, bonded to 1 S of the added atoms", "rise_Å": 0.02, "Bader_charge_e": [-0.01, 0.15], "change_of_Löwdin_charge_e": 0.16, "back_bonds_an_atom": {"before": 7.8, "kept": 7.8}, "kept_back_bonds": {"to": "Cu", "length_Å": [2.484, 2.51], "ICOHP_eV": [-0.9, -0.82], "ICOBI": [0.134, 0.119]}}], "broken_back_bonds_in_the_cell": 0}, "levels_eV": {"work_function_before_and_after": {"r²SCAN+rVV10": [4.54, 4.75], "RPBE": [4.3, 4.5], "rev-vdW-DF2": [4.73, 4.9]}, "its_change": {"r²SCAN+rVV10": 0.2, "RPBE": 0.2, "rev-vdW-DF2": 0.17}}, "other_structures": {"others_that_r²SCAN+rVV10_relaxed_to_within_0.01_to_0.2_eV_a_cell": 0, "some_with_other_sites_or_bonds (which needn't be the next lowest)": [{"r²SCAN+rVV10_energy_above_this_one_eV_a_cell": 0.72, "added_atoms": "1 S bonded to 6 Cu. Broken bonds of the surface's own: 6. New ones: 4."}]}, "structure": {"about": "Relaxed in r²SCAN+rVV10, in Cartesian Å, and without its 32 deepest atoms.", "cell": [[10.07, 0.0, 0.0], [0.0, 7.121, 0.0], [0.0, 0.0, 28.0]], "added": ["S 6.29 1.78 11.82"], "others": ["Cu 5.02 0.08 10.79", "Cu 7.56 0.08 10.79", "Cu 5.02 3.48 10.79", "Cu 7.56 3.48 10.79", "Cu 0.01 0.00 10.72", "Cu 0.01 3.56 10.71", "Cu 2.51 0.00 10.71", "Cu 2.51 3.56 10.71", "Cu 3.82 5.34 9.66", "Cu 8.77 5.34 9.66", "Cu 6.29 5.34 9.63", "Cu 1.26 5.34 9.58", "Cu 1.26 1.78 9.58", "Cu 8.85 1.78 9.52", "Cu 3.74 1.78 9.52", "Cu 6.29 1.78 9.44", "Cu 5.03 3.59 8.28", "Cu 5.03 7.09 8.28", "Cu 7.56 3.59 8.28", "Cu 7.56 7.09 8.28", "Cu 10.06 7.10 8.28", "Cu 2.52 3.58 8.28", "Cu 2.52 7.10 8.28", "Cu 10.06 3.58 8.28", "Cu 1.26 1.78 7.04", "Cu 1.26 5.34 7.04", "Cu 6.29 5.34 7.03", "Cu 8.80 1.78 7.03", "Cu 3.78 1.78 7.03", "Cu 3.77 5.34 7.03", "Cu 8.81 5.34 7.03", "Cu 6.29 1.78 7.02"]}, "run_times": ["r²SCAN+rVV10 relaxation of the starting surface in our DFT code, with other functionals' single points (64 atoms): 1,625 s on 16 vCPUs (AMD EPYC).", "r²SCAN+rVV10 relaxations of a gas in our DFT code, with other functionals' single points, 5 runs (1 to 3 atoms): 29 to 671 s each on 8 vCPUs (AMD EPYC).", "relaxations with the treatment undone, on the learned potential PET-MAD-S (1.6): 29 s on 32 vCPUs (Intel Xeon).", "r²SCAN+rVV10 relaxations of the surfaces that products leave behind, in our DFT code, with other functionals' single points, 2 runs (63 to 64 atoms): 877 to 1,402 s each on 32 vCPUs (AMD EPYC, AMD EPYC 9755).", "basin hopping on the learned potentials PET-MAD-XS and PET-MAD-S (1.6), 2 runs (65 atoms): 432 to 447 s each on 16 vCPUs (AMD EPYC, Intel Xeon).", "r²SCAN+rVV10 relaxations of a coverage's candidates in our DFT code, with other functionals' single points (65 atoms): 1,488 s on 32 vCPUs (Intel Xeon).", "relaxations with a learned potential, and not DFT (65 atoms): 1 s on one shared H100."]}